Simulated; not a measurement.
{"material": "amorphous SiO₂/largely crystalline HfO₂ with an oxide layer of 75% B and 25% Ga", "family": "dipole layers between amorphous silica and largely crystalline hafnia", "design": {"dopant": "B", "codopant": "Ga", "share": 25}, "added_cations_1e14_per_cm2": {"B": 5.44, "Ga": 1.81}, "method": "Learned potentials made this structure. NEP89 quenched the two films, and PET-MAD relaxed them, and then, with every mass set to 25 u, melted the middle of the stack at 5000 K, held it at 3200 K for 4.5 ps, cooled it to 1400 K in 9 ps and then to 100 K, and relaxed it. r²SCAN at 500 eV (PAW, Γ point, dipole correction) then relaxed it for up to 12 steps, towards 0.12 eV/Å. Atoms tagged 0 stayed where the potentials put them, and those tagged 2 moved as one body. The undoped stacks' and crystalline oxides' values were calculated beforehand in the DFT code, with the same PAW files. A threshold shift is the vacuum step of a blank, which is the same stack with a layer of HfO₂, less this stack's.", "check_against_measurements": "This method missed its check: for six elements, differences between mean shifts were 0.32 V off, where 0.25 was allowed and predicting no change gives 0.44. That supports a large change's direction, and not its size. The other quantities are unchecked. No measured shift was compared for B. No measured shift was compared for Ga.", "limits": "There is no silicon channel, gate metal or fixed charge, and the layer was put at the interface by hand. The potentials have no explicit long-range electrostatics. PET-MAD's energies favour large dipoles more than r²SCAN's do, so it probably exaggerates differences between layers. The slab's free faces can set its gap. The melt's height is fixed by an assumed volume for each oxide, which the added thickness mostly repeats.", "note": "This is one small glass. Its step scatters from glass to glass by 0.6 to 1.2 V, depending on the layer, so only the mean of many is a prediction. A state's shares are as the DFT code divides it among the atoms, and another division would give other shares.", "zero_of_the_shifts": "The blank only adds HfO₂ to HfO₂, which should shift nothing, yet its vacuum step lies 0.26 ± 0.05 V from that of the stack with no layer, for an unknown cause. So the zero of these shifts is unsure by about that much, and those from the blank were mostly more negative than the measured ones.", "threshold_shift_of_all_cells_V": {"mean": 0.026, "standard_error": 0.08, "cells": 128, "mean_from_the_stack_with_no_layer": 0.29}, "r2SCAN": {"vacuum_step_hafnia_less_silica_eV": -0.966, "slab_gap_eV": 4.22, "highest_filled_state_shares": {"Si": 0.0, "O": 0.95, "Hf": 0.04, "B": 0.01, "Ga": 0.0}, "lowest_empty_state_shares": {"Si": 0.0, "O": 0.42, "Hf": 0.58, "B": 0.0, "Ga": 0.0}, "threshold_shift_V": -0.875, "largest_force_left_eV_per_angstrom": 0.114, "dopants": {"B": {"effective_coordination_number": 2.98, "oxygen_bond_angstrom": 1.368, "share_of_its_oxygens_on_Si": 0.2, "share_of_its_oxygens_on_Hf": 0.53}, "Ga": {"effective_coordination_number": 3.93, "oxygen_bond_angstrom": 1.836, "share_of_its_oxygens_on_Si": 0.0, "share_of_its_oxygens_on_Hf": 0.75}}, "Si_O_Si_bridges": 46, "oxygens_on_one_Si": 4, "O_O_bonds": 0}, "structure_from_the_learned_potentials": {"cell_angstrom": [10.5, 10.5, 29.0], "elements": "Si O O O O Si Si O O O Si O Si O O Si Si O Si Si O O O O O O O Si O O Si O O O O O O O Si O Si Si O O Si O Si O O O O Si O O O O Si O O O Si O O Si O O Si O O Si Si Si O O O O Hf O O Hf Hf O O O O O Hf O O O O O Hf O O O Hf O O O O O O Hf O O Hf Hf Hf O O O O O Hf O O Hf Hf Hf O O Hf O O Hf O O O O Hf Hf O O Hf O Hf O Hf Hf O Hf Hf O O B Ga O O O O O O B O O B O B B O Ga B O", "tags": "11111010010010001101010101001101001111001001101010010010000111100101101111211121121112111212112221221111212212122111111222222121212211222212222211111111111111111111", "positions_angstrom": [[9.193, 2.121, 12.747], [6.858, 7.926, 12.352], [2.08, 8.326, 11.225], [9.035, 8.83, 13.508], [0.12, 5.597, 15.738], [1.683, 9.349, 6.098], [9.295, 6.613, 9.851], [3.358, 4.165, 8.694], [4.925, 0.256, 5.856], [8.995, 7.769, 10.968], [9.61, 0.079, 6.282], [5.833, 0.377, 8.322], [3.352, 1.954, 11.526], [0.012, 7.313, 8.974], [5.95, 8.423, 5.526], [5.747, 9.278, 8.592], [8.223, 1.721, 10.12], [2.287, 3.146, 11.823], [7.364, 8.308, 6.37], [6.918, 0.85, 11.798], [2.105, 6.207, 7.942], [0.523, 4.852, 12.793], [8.967, 1.576, 6.104], [10.416, 1.657, 13.712], [4.511, 8.769, 7.647], [5.572, 8.807, 10.103], [7.072, 8.589, 7.954], [4.584, 9.181, 6.053], [7.864, 0.16, 10.575], [2.889, 0.44, 11.837], [1.116, 0.447, 8.403], [4.682, 2.294, 12.384], [8.209, 4.13, 6.795], [3.106, 8.949, 5.375], [8.77, 6.273, 13.203], [2.808, 5.893, 12.403], [6.867, 2.263, 10.923], [5.759, 10.319, 12.202], [8.014, 2.541, 7.026], [8.266, 6.064, 8.695], [8.433, 7.727, 12.494], [0.682, 6.831, 7.57], [0.907, 7.991, 6.492], [0.77, 9.971, 12.71], [5.659, 8.776, 11.714], [1.533, 2.036, 8.388], [0.746, 0.301, 14.117], [8.243, 2.182, 8.598], [1.516, 5.082, 10.315], [2.145, 10.183, 7.41], [6.48, 2.259, 6.619], [1.71, 9.904, 11.393], [10.131, 0.107, 7.84], [10.202, 5.732, 6.914], [7.904, 1.163, 13.062], [7.892, 6.78, 6.201], [8.597, 5.654, 7.145], [3.987, 2.076, 7.428], [8.492, 9.428, 5.963], [9.364, 5.285, 10.828], [1.822, 4.693, 11.873], [3.656, 6.525, 10.06], [9.505, 2.092, 11.105], [5.31, 1.259, 7.06], [0.48, 10.253, 5.404], [3.682, 1.931, 9.96], [3.064, 2.584, 8.626], [1.158, 10.409, 9.946], [4.367, 8.0, 12.261], [2.675, 5.5, 9.261], [3.214, 7.193, 11.492], [9.46, 5.0, 12.427], [8.776, 3.671, 13.021], [5.169, 0.882, 15.19], [1.888, 9.338, 21.811], [7.384, 2.418, 19.196], [0.129, 9.794, 17.712], [3.042, 4.783, 15.916], [8.886, 9.338, 21.81], [5.058, 9.429, 18.952], [2.028, 6.936, 19.556], [3.638, 9.012, 23.624], [3.915, 7.809, 19.476], [4.918, 7.298, 15.633], [0.232, 0.196, 19.939], [1.884, 1.366, 21.61], [10.433, 4.373, 18.449], [1.017, 8.3, 18.707], [3.586, 5.291, 19.926], [5.387, 4.086, 21.81], [9.498, 0.903, 17.619], [8.888, 4.09, 21.813], [5.406, 6.207, 19.473], [5.835, 2.971, 14.347], [3.637, 1.319, 23.564], [0.136, 6.571, 23.574], [3.639, 10.451, 22.093], [8.758, 4.184, 17.249], [7.138, 6.57, 23.569], [1.888, 4.09, 21.808], [3.451, 2.625, 19.495], [6.796, 0.066, 19.928], [3.852, 0.058, 20.053], [5.379, 1.875, 19.55], [0.14, 3.76, 23.623], [2.136, 0.522, 14.892], [5.387, 7.866, 23.2], [0.136, 10.453, 22.094], [8.457, 7.405, 19.59], [7.136, 3.76, 23.625], [1.86, 5.729, 17.945], [0.136, 9.014, 23.623], [8.885, 1.366, 21.613], [5.473, 3.776, 18.474], [3.411, 4.17, 18.076], [1.546, 3.267, 17.986], [0.277, 5.574, 20.019], [8.76, 0.937, 19.416], [8.763, 6.08, 16.206], [8.886, 7.866, 23.2], [8.888, 6.617, 21.616], [3.639, 6.57, 23.572], [5.387, 2.614, 23.199], [5.385, 1.365, 21.613], [0.137, 1.32, 23.566], [1.583, 1.699, 19.397], [7.135, 9.011, 23.624], [4.76, 5.982, 17.545], [5.385, 6.613, 21.616], [4.146, 9.119, 16.949], [8.887, 2.615, 23.199], [1.886, 7.867, 23.204], [7.231, 5.6, 19.994], [6.89, 2.162, 16.299], [0.138, 5.205, 22.101], [5.388, 9.336, 21.808], [3.638, 5.204, 22.098], [7.138, 1.319, 23.57], [3.589, 0.585, 16.334], [7.138, 5.202, 22.098], [1.886, 6.617, 21.619], [1.887, 2.615, 23.196], [7.138, 10.453, 22.096], [3.637, 3.761, 23.624], [6.736, 5.834, 16.201], [3.369, 3.558, 15.461], [1.782, 6.133, 16.079], [3.489, 3.255, 14.15], [5.016, 0.744, 17.946], [8.97, 9.211, 18.903], [3.652, 2.681, 16.486], [1.868, 0.456, 17.773], [9.226, 6.501, 18.069], [9.416, 8.886, 14.822], [10.361, 9.855, 15.219], [8.985, 8.06, 15.787], [4.69, 2.82, 13.633], [2.547, 7.75, 15.853], [6.011, 1.975, 15.316], [5.502, 6.342, 16.418], [10.235, 2.724, 19.569], [7.149, 3.371, 17.604], [3.848, 8.014, 16.15], [6.53, 7.903, 19.066]]}, "structure_after_r2SCAN": {"cell_angstrom": [10.5, 10.5, 29.0], "elements": "Si O O O O Si Si O O O Si O Si O O Si Si O Si Si O O O O O O O Si O O Si O O O O O O O Si O Si Si O O Si O Si O O O O Si O O O O Si O O O Si O O Si O O Si O O Si Si Si O O O O Hf O O Hf Hf O O O O O Hf O O O O O Hf O O O Hf O O O O O O Hf O O Hf Hf Hf O O O O O Hf O O Hf Hf Hf O O Hf O O Hf O O O O Hf Hf O O Hf O Hf O Hf Hf O Hf Hf O O B Ga O O O O O O B O O B O B B O Ga B O", "tags": "11111010010010001101010101001101001111001001101010010010000111100101101111211121121112111212112221221111212212122111111222222121212211222212222211111111111111111111", "positions_angstrom": [[8.966, 2.322, 12.729], [6.782, 7.927, 12.32], [1.948, 8.31, 11.331], [8.882, 9.006, 13.429], [-0.249, 5.758, 15.695], [1.683, 9.349, 6.098], [9.265, 6.675, 9.838], [3.358, 4.165, 8.694], [4.925, 0.256, 5.856], [8.921, 7.867, 10.903], [9.61, 0.079, 6.282], [5.833, 0.377, 8.322], [3.271, 1.921, 11.517], [0.012, 7.313, 8.974], [5.95, 8.423, 5.526], [5.747, 9.278, 8.592], [8.094, 1.769, 10.118], [2.155, 3.08, 11.768], [7.364, 8.308, 6.37], [6.771, 0.909, 11.789], [2.105, 6.207, 7.942], [0.458, 4.823, 12.788], [8.967, 1.576, 6.104], [10.225, 1.878, 13.631], [4.511, 8.769, 7.647], [5.536, 8.82, 10.098], [7.072, 8.589, 7.954], [4.584, 9.181, 6.053], [7.806, 0.217, 10.636], [2.856, 0.39, 11.819], [1.116, 0.447, 8.403], [4.565, 2.32, 12.398], [8.209, 4.13, 6.795], [3.106, 8.949, 5.375], [8.793, 6.451, 13.199], [2.732, 5.866, 12.378], [6.673, 2.264, 10.827], [5.668, 10.328, 12.204], [8.014, 2.541, 7.026], [8.266, 6.064, 8.695], [8.367, 7.852, 12.43], [0.682, 6.831, 7.57], [0.907, 7.991, 6.492], [0.58, 10.156, 12.587], [5.576, 8.787, 11.71], [1.533, 2.036, 8.388], [0.554, 0.524, 13.965], [8.243, 2.182, 8.598], [1.493, 5.058, 10.288], [2.145, 10.183, 7.41], [6.48, 2.259, 6.619], [1.632, 9.908, 11.388], [10.131, 0.107, 7.84], [10.202, 5.732, 6.914], [7.691, 1.354, 13.06], [7.892, 6.78, 6.201], [8.597, 5.654, 7.145], [3.987, 2.076, 7.428], [8.492, 9.428, 5.963], [9.353, 5.396, 10.854], [1.756, 4.652, 11.854], [3.595, 6.568, 10.069], [9.309, 2.273, 11.106], [5.31, 1.259, 7.06], [0.48, 10.253, 5.404], [3.655, 1.913, 9.962], [3.064, 2.584, 8.626], [1.148, 10.379, 9.918], [4.285, 8.014, 12.244], [2.675, 5.5, 9.261], [3.123, 7.193, 11.511], [9.412, 5.123, 12.45], [8.575, 3.874, 13.013], [4.865, 1.135, 15.057], [1.454, 9.704, 21.612], [6.98, 2.748, 19.065], [-0.29, 10.086, 17.49], [2.683, 5.097, 15.69], [8.452, 9.704, 21.61], [4.642, 9.759, 18.796], [1.609, 7.258, 19.358], [3.204, 9.378, 23.425], [3.486, 8.149, 19.291], [4.455, 7.65, 15.384], [-0.195, 0.542, 19.743], [1.45, 1.732, 21.41], [10.035, 4.71, 18.205], [0.581, 8.606, 18.515], [3.186, 5.628, 19.718], [4.953, 4.453, 21.61], [9.086, 1.197, 17.41], [8.454, 4.456, 21.614], [4.982, 6.574, 19.262], [5.674, 3.208, 14.304], [3.203, 1.686, 23.365], [-0.298, 6.938, 23.375], [3.205, 10.817, 21.894], [8.31, 4.505, 17.036], [6.704, 6.936, 23.37], [1.454, 4.456, 21.609], [3.032, 2.958, 19.287], [6.359, 0.397, 19.741], [3.419, 0.418, 19.856], [4.962, 2.211, 19.369], [-0.294, 4.126, 23.424], [1.959, 0.778, 14.657], [4.953, 8.232, 23.0], [-0.298, 10.819, 21.895], [8.036, 7.735, 19.392], [6.702, 4.127, 23.426], [1.52, 6.065, 17.747], [-0.298, 9.38, 23.424], [8.451, 1.733, 21.414], [5.066, 4.052, 18.227], [3.017, 4.482, 17.871], [1.157, 3.599, 17.766], [-0.128, 5.898, 19.798], [8.343, 1.239, 19.203], [8.382, 6.368, 16.014], [8.452, 8.233, 23.001], [8.454, 6.984, 21.416], [3.205, 6.936, 23.372], [4.953, 2.981, 23.0], [4.951, 1.732, 21.414], [-0.297, 1.686, 23.367], [1.167, 2.028, 19.171], [6.701, 9.378, 23.425], [4.457, 6.328, 17.309], [4.951, 6.98, 21.417], [3.706, 9.41, 16.78], [8.453, 2.981, 23.0], [1.452, 8.234, 23.004], [6.791, 5.948, 19.801], [6.616, 2.281, 16.259], [-0.296, 5.571, 21.901], [4.954, 9.703, 21.608], [3.204, 5.57, 21.899], [6.704, 1.685, 23.371], [3.262, 0.897, 16.195], [6.704, 5.568, 21.899], [1.452, 6.984, 21.42], [1.453, 2.981, 22.996], [6.704, 10.819, 21.897], [3.203, 4.127, 23.424], [6.382, 6.325, 15.862], [3.09, 3.888, 15.255], [1.402, 6.415, 15.893], [3.371, 3.62, 13.958], [4.628, 1.055, 17.778], [8.551, 9.535, 18.719], [3.288, 2.991, 16.275], [1.452, 0.777, 17.559], [8.778, 6.79, 17.891], [9.253, 9.137, 14.736], [10.175, 10.134, 15.088], [8.853, 8.39, 15.773], [4.551, 3.029, 13.56], [2.094, 8.063, 15.644], [5.768, 2.165, 15.239], [5.127, 6.742, 16.154], [9.82, 3.066, 19.314], [6.763, 3.63, 17.447], [3.395, 8.339, 15.944], [6.119, 8.255, 18.867]]}, "run_times": ["melt and quench of 2 cells with the learned potential PET-MAD, 64 runs (164 atoms): 2,203 to 5,410 s each on 4 vCPUs (AMD EPYC, Intel Xeon).", "r²SCAN relaxation, 128 runs (164 atoms): 99 to 746 s each on 16 vCPUs (AMD EPYC, Intel Xeon).", "HSE06 single point, 4 runs (164 atoms): 382 to 985 s each on 16 vCPUs (AMD EPYC, Intel Xeon)."]}